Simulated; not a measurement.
{"formula": "Ba2Pd3In4Sn", "space_group": "P-4m2", "property": "electric field gradients and quadrupole couplings", "method": {"name": "r²SCAN", "program": "our DFT code", "known_error": "In our tests on 74 crystals, 83 quadrupole couplings of various elements lay typically 10% from the measured ones, and within 25% four times in five, though small ones can be far off."}, "notes": ["The gradients are for atoms at rest. Vzz is the tensor's principal value of largest size. A coupling is the size of eQVzz/h, for the isotope's tabulated quadrupole moment Q (Stone, IAEA, INDC(NDS)-0833, 2021). A site's number counts its element's sites in the structure's order.", "Spin–orbit coupling is left out, which can move the gradients at and beside In and Sn. In our tests it moved some heavy elements' by next to nothing, and Bi's in Bi₂Se₃ by over half."], "caution": "Some of these results are doubtful; see the notes after them.", "values": {"sites": {"Ba": {"Vzz_1e21_V_per_m2": 2.96, "asymmetry": 0.77, "isotope": "137Ba", "quadrupole_coupling_size_MHz": 16.9, "highest_NQR_line_MHz": 9.24}, "Pd1": {"Vzz_1e21_V_per_m2": 2.17, "asymmetry": 0.0, "isotope": "105Pd", "quadrupole_coupling_size_MHz": 34.7, "highest_NQR_line_MHz": 10.4}, "Pd2": {"Vzz_1e21_V_per_m2": -3.75, "asymmetry": 0.09, "isotope": "105Pd", "quadrupole_coupling_size_MHz": 59.8, "highest_NQR_line_MHz": 17.9}, "In1": {"Vzz_1e21_V_per_m2": 2.91, "asymmetry": 0.0, "Vzz_axis": "along c", "isotope": "115In", "quadrupole_coupling_size_MHz": 54.4, "highest_NQR_line_MHz": 9.06}, "In2": {"Vzz_1e21_V_per_m2": 2.72, "asymmetry": 0.0, "Vzz_axis": "along c", "isotope": "115In", "quadrupole_coupling_size_MHz": 50.7, "highest_NQR_line_MHz": 8.45}, "In3": {"Vzz_1e21_V_per_m2": -5.83, "asymmetry": 0.4, "Vzz_axis": "along c (towards a neighbouring Pd)", "isotope": "115In", "quadrupole_coupling_size_MHz": 109, "highest_NQR_line_MHz": 17.9}, "Sn": {"Vzz_1e21_V_per_m2": -13.7, "asymmetry": 0.0}}}, "structure": {"cell": {"a": 4.754, "c": 11.419}, "sites": [["Ba", "2g", 0, 0.5, 0.2522], ["Pd", "1a", 0, 0, 0], ["Pd", "2g", 0, 0.5, 0.6205], ["In", "1c", 0.5, 0.5, 0.5], ["In", "1d", 0, 0, 0.5], ["In", "2g", 0, 0.5, 0.8577], ["Sn", "1b", 0.5, 0.5, 0]], "relaxed_in": "r²SCAN", "starting_structure": "a calculated one from the Alexandria database"}, "ground_state": {"method": "r²SCAN", "program": "our DFT code", "energy_above_hull_meV_per_atom": 61, "magnetic_order": "none"}, "notes_on_the_results": {"notes": ["By Löwdin's projections, In1's p orbital along the axis of Vzz holds 0.64 electrons, and the two across it 0.67 each on average; In2's p orbital along the axis of Vzz holds 0.64 electrons, and the two across it 0.67 each on average; In3's p orbital along the axis of Vzz holds 0.73 electrons, and the two across it 0.68 each on average. These counts move charge from anions to cations, so they compare only between sites with like neighbours, and to about 0.03 electron. In our tests an imbalance of under 0.2 electron followed the gradient poorly.", "The gradient at Pd1 and Pd2 is what is left of large parts that cancel. In our repeats of gradients over 0.3 × 10²¹ V/m² that passed our other checks, our DFT code's and VASP's sizes differed by over a quarter at 3 of 36 sites of Pd and 12 of 55 of Pt.", "At Ba, Pd1, Pd2 and Sn, a coarser mesh of k-points may change the gradient by up to a quarter, or by 0.04 × 10²¹ V/m² where it is small."]}, "run_times": {"this_property": ["Our DFT code, r²SCAN single point with electric field gradients, 2 runs (10 atoms): 18 s (726 k-points) and 26 s (1,440 k-points) on 16 vCPUs (AMD EPYC).", "Our DFT code, r²SCAN single point (10 atoms, 384 k-points): 45 s on 4 vCPUs (AMD EPYC).", "Together these used 15 vCPU-minutes."]}}